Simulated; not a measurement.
{"formula": "Cs3Mg2PaS6", "space_group": "C2/m", "property": "orbital make-up of the electronic states", "method": {"name": "r²SCAN+rVV10, with Löwdin's projections of the states", "program": "our DFT code", "known_error": "In our tests on 61 crystals, our DFT code and VASP agreed within 0.05 eV on a centre and 1 point on a share nine times in ten, but another choice of orbitals often changes a share by 10 to 60% of itself, and typically moves a centre by 0.1 eV, or by 0.3 for an early metal's d and 0.7 for a metal's p."}, "notes": ["Our DFT code projects the states on free atoms' orbitals, made orthogonal by Löwdin's method, and our own script averages over energy, so counts and shares are approximate.", "A shell's centre is the mean energy of the middle 80% of its filled states, over all its element's atoms, and its marks are the means around their 10% and 90% points. Its count includes its share of the bonds, so a formally empty shell has one too.", "Energies are from the valence-band top, and states are counted down to −12 eV, or −17 for Cs 5p, Pa 6d and S 3p. A shell may have gaps between its marks, so its centre is a mean and needn't be a level. Weight in a distant band can pull a mark far out, and the centre too.", "In reality the 5f states of Pa are much changed by spin–orbit coupling and by correlation, which are left out, so their figures are only a rough guide.", "The shares of the highest filled and the lowest empty state are means over any states that are degenerate with them. Those within 0.3 eV can differ, since a flatter band nearby can outweigh that state.", "The rest of the states lies in shells that aren't named, such as most elements' outer s, or in no orbital, as between the atoms. Most metals' empty p shells aren't projected on, so their neighbours' counts and shares take in part of that weight.", "The empty d shell of Cs isn't projected on, so the other atoms' shares take in part of that weight.", "The d shell of Pa is wide enough to take in part of the neighbours' states, so its weight in the filled states can be too high.", "These states are calculated without spin–orbit coupling, which would split Cs 5p.", "The remaining notes are on the crystal's structure and ground state.", "Few compounds of Pa have been made, so a missing competing phase is likelier than usual.", "The gap in r²SCAN+rVV10 is typically 20 to 30% too narrow, by our tests.", "With spin–orbit coupling a gap in r²SCAN+rVV10 is usually too narrow, so it needn't be nearer the real one than the gap without."], "structure": {"cell": {"a": 6.796, "b": 11.783, "c": 8.307, "beta": 105.76}, "sites": [["Cs", "2a", 0, 0, 0], ["Cs", "4g", 0, 0.33, 0], ["Mg", "4h", 0, 0.1665, 0.5], ["Pa", "2d", 0, 0.5, 0.5], ["S", "4i", 0.2283, 0, 0.6788], ["S", "8j", 0.2251, 0.3343, 0.677]], "relaxed_in": "r²SCAN+rVV10", "starting_structure": "a calculated one from the Alexandria database"}, "values": {"filled_shells": {"Cs 5p": {"electrons_per_atom": 5.9, "centre_eV": -8.05, "lower_mark_eV": -8.9, "upper_mark_eV": -7.6}, "Pa 6d": {"electrons_per_atom": 2.7, "centre_eV": null, "lower_mark_eV": null, "upper_mark_eV": -1.2}, "Pa 5f": {"electrons_per_atom": 1.7, "centre_eV": -0.72, "lower_mark_eV": -3.1, "upper_mark_eV": -0.3}, "S 3p": {"electrons_per_atom": 5.0, "centre_eV": -1.24, "lower_mark_eV": -2.7, "upper_mark_eV": -0.3}}, "shares_within_0.3_eV_of_the_valence_band_top_percent": {"S 3p": 90, "Pa 5f": 6, "the rest": 4}, "shares_within_0.3_eV_of_the_conduction_band_bottom_percent": {"Pa 5f": 93, "S 3p": 3, "the rest": 4}, "shares_of_the_highest_filled_state_percent": {"S 3p": 96, "the rest": 4}, "shares_of_the_lowest_empty_state_percent": {"Pa 5f": 96, "the rest": 4}}, "ground_state": {"method": "r²SCAN+rVV10", "program": "our DFT code", "energy_above_hull_meV_per_atom": 19, "magnetic_order": "none"}, "notes_on_the_results": {"notes": ["Part of Pa 6d lies far down, among the s bands, which pull its lower mark down to −11.3 eV, and can pull its centre too, which comes out at −3.95 eV, so neither is given as a value.", "The highest energy at which Cs 5p holds most of the states is −7.41 eV, and the next band begins 4.05 eV above that."]}, "run_times": {"this_property": ["Our DFT code, r²SCAN+rVV10 single point with density of states (12 atoms, 100 k-points, 700-point k-mesh for the density of states): 40 s on 16 vCPUs (Intel Xeon)."]}}